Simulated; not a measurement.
{"formula": "BiInWO6", "space_group": "P-31c", "property": "phonon spectrum", "method": {"name": "harmonic phonons by finite displacements in r²SCAN", "program": "Our DFT code for the forces and phonopy 4.13 for the interpolation, with our own scripts for the force constants and sums", "known_error": "In our tests of r²SCAN, 11 of 136 crystals with a measured structure had an imaginary mode, and in 7 crystals whose lowest mode was at 20i to 73i cm⁻¹, VASP's lay within 9 cm⁻¹ of it."}, "notes": ["The force constants are from frozen waves at 4 distinct wavevectors, on a superlattice that is at least 10 Å across.", "The LO–TO splitting is from Born charges and ε∞ found by perturbation theory in our DFT code with r²SCAN.", "The zone's boundary is listed only where a wave doubles the cell.", "The dispersion's lines are in the reciprocal axes of the conventional cell, and run from Γ up to the wave that doubles the primitive cell. A point with * is interpolated, which is least sure for the lowest branches, and can make a real mode imaginary. At ζ = 0 the longitudinal modes have their shift for that direction.", "A negative frequency is an imaginary one.", "The vibrations are calculated without spin–orbit coupling, which can shift them with such heavy atoms.", "The remaining notes are on the crystal's structure and ground state.", "The gap in r²SCAN is typically 20 to 30% too narrow, by our tests.", "With spin–orbit coupling a gap in r²SCAN is usually too narrow, so it needn't be nearer the real one than the gap without."], "caution": "Some of these results are doubtful; see the notes after them.", "values": {"has_imaginary_modes": true, "most_imaginary_frequency_cm-1": -83, "most_imaginary_at": "Γ", "highest_frequency_cm-1": 782, "optical_frequencies_at_gamma_cm-1": [-83, -22, -22, 72, 76, 76, 87, 87, 94, 105, 132, 153, 153, 179, 191, 191, 221, 221, 241, 241, 243, 243, 257, 257, 280, 294, 304, 304, 341, 354, 397, 397, 449, 449, 459, 474, 474, 493, 493, 496, 514, 514, 544, 544, 561, 561, 581, 581, 688, 771, 777], "frequencies_at_zone_boundary_cm-1": {"M": [-74, -54, 24, 37, 49, 69, 79, 85, 88, 88, 94, 100, 134, 135, 139, 171, 183, 185, 195, 199, 217, 222, 230, 239, 263, 272, 283, 295, 325, 334, 341, 345, 362, 399, 418, 428, 445, 469, 472, 486, 490, 496, 503, 507, 516, 539, 556, 571, 591, 595, 660, 673, 772, 779], "A": [32, 32, 32, 32, 67, 67, 72, 72, 79, 79, 79, 79, 137, 137, 174, 174, 174, 174, 231, 231, 231, 231, 234, 234, 250, 250, 250, 250, 336, 336, 349, 349, 349, 349, 458, 458, 458, 458, 462, 462, 510, 510, 510, 510, 544, 544, 571, 571, 571, 571, 682, 682, 774, 774], "L": [33, 33, 45, 45, 56, 56, 70, 70, 87, 87, 96, 96, 143, 143, 144, 144, 177, 177, 220, 220, 225, 225, 233, 233, 268, 268, 282, 282, 334, 334, 365, 365, 375, 375, 400, 400, 452, 452, 480, 480, 499, 499, 504, 504, 525, 525, 564, 564, 595, 595, 666, 666, 775, 775]}, "dispersion_cm-1": {"(ζ, 0, 0)": {"ζ = 0": [-83, -22, 0, 0, 0, 60, 72, 76, 87, 87, 94, 105, 122, 132, 153, 153, 179, 191, 191, 221, 241, 241, 243, 243, 257, 257, 276, 280, 294, 304, 341, 354, 396, 397, 397, 449, 459, 474, 474, 490, 493, 496, 513, 514, 544, 545, 561, 561, 581, 581, 683, 688, 771, 777], "ζ = 1/4*": [-39, -12, 27, 53, 60, 63, 71, 79, 83, 88, 93, 98, 111, 125, 145, 162, 166, 191, 216, 222, 229, 235, 239, 248, 259, 270, 273, 300, 312, 318, 332, 362, 370, 385, 408, 421, 450, 464, 469, 488, 488, 494, 499, 524, 533, 556, 558, 567, 570, 592, 678, 678, 773, 781], "ζ = 1/2": [-74, -54, 24, 37, 49, 69, 79, 85, 88, 88, 94, 100, 134, 135, 139, 171, 183, 185, 195, 199, 217, 222, 230, 239, 263, 272, 283, 295, 325, 334, 341, 345, 362, 399, 418, 428, 445, 469, 472, 486, 490, 496, 503, 507, 516, 539, 556, 571, 591, 595, 660, 673, 772, 779]}, "(ζ, ζ, 0)": {"ζ = 0": [-83, -22, 0, 0, 0, 60, 72, 76, 87, 87, 94, 105, 122, 132, 153, 153, 179, 191, 191, 221, 241, 241, 243, 243, 257, 257, 276, 280, 294, 304, 341, 354, 396, 397, 397, 449, 459, 474, 474, 490, 493, 496, 513, 514, 544, 545, 561, 561, 581, 581, 683, 688, 771, 777], "ζ = 1/3*": [3, 3, 54, 58, 58, 58, 83, 83, 84, 85, 95, 95, 140, 140, 146, 167, 178, 178, 207, 209, 209, 220, 220, 246, 280, 280, 290, 290, 327, 336, 352, 370, 370, 398, 404, 404, 445, 457, 465, 465, 491, 495, 495, 498, 543, 543, 549, 549, 607, 607, 648, 659, 779, 779], "ζ = 1/2": [-74, -54, 24, 37, 49, 69, 79, 85, 88, 88, 94, 100, 134, 135, 139, 171, 183, 185, 195, 199, 217, 222, 230, 239, 263, 272, 283, 295, 325, 334, 341, 345, 362, 399, 418, 428, 445, 469, 472, 486, 490, 496, 503, 507, 516, 539, 556, 571, 591, 595, 660, 673, 772, 779]}, "(0, 0, ζ)": {"ζ = 0": [-22, -22, 0, 0, 0, 68, 72, 76, 76, 87, 87, 105, 130, 132, 153, 153, 191, 191, 217, 221, 221, 241, 241, 243, 243, 257, 257, 280, 294, 304, 304, 354, 397, 397, 449, 449, 459, 465, 474, 474, 493, 493, 514, 514, 544, 545, 561, 561, 581, 581, 677, 688, 771, 777], "ζ = 1/4*": [14, 14, 28, 28, 35, 70, 72, 73, 73, 87, 87, 93, 133, 136, 159, 159, 186, 186, 221, 225, 225, 237, 237, 246, 246, 255, 255, 257, 315, 317, 317, 349, 382, 382, 452, 452, 460, 464, 467, 467, 502, 502, 514, 514, 544, 544, 564, 564, 578, 578, 679, 686, 772, 776], "ζ = 1/2": [32, 32, 32, 32, 67, 67, 72, 72, 79, 79, 79, 79, 137, 137, 174, 174, 174, 174, 231, 231, 231, 231, 234, 234, 250, 250, 250, 250, 336, 336, 349, 349, 349, 349, 458, 458, 458, 458, 462, 462, 510, 510, 510, 510, 544, 544, 571, 571, 571, 571, 682, 682, 774, 774]}}, "density_of_states": {"bin_width_cm-1": 40, "percent_of_modes": [3, 9, 9, 6, 5, 9, 6, 5, 6, 5, 3, 6, 8, 6, 5, 1, 3, 0, 0, 4], "percent_imaginary": 2.1}, "mean_frequency_cm-1": null, "zero_point_energy_meV_per_atom": null, "vibrational_entropy_J_per_K_mol_atoms": null, "isochoric_heat_capacity_J_per_K_mol_atoms": null}, "structure": {"cell": {"a": 5.405, "c": 9.709}, "sites": [["Bi", "2b", 0, 0, 0], ["In", "2c", "1/3", "2/3", 0.25], ["W", "2d", "2/3", "1/3", 0.25], ["O", "12i", 0.0318, 0.3796, 0.6382]], "relaxed_in": "r²SCAN", "starting_structure": "a calculated one from the Alexandria database"}, "ground_state": {"method": "r²SCAN", "program": "our DFT code", "energy_above_hull_meV_per_atom": 86, "magnetic_order": "none"}, "notes_on_the_results": {"notes": ["There are imaginary modes at 2 of the 4 wavevectors that were calculated. The lowest calculated mode is 83i cm⁻¹ at Γ. It has 48% of its kinetic energy on In, 24% on O and 20% on Bi, and moves the atoms mostly along c. In moves furthest. So the crystal would distort at 0 K, unless zero-point motion prevents it. Heat can make such a structure stable, which harmonic phonons can't show.", "The optical frequencies at Γ are without the shift of the longitudinal modes, which takes none above the highest.", "The sums over the modes don't count as values, since they need every mode to be real. With every imaginary mode, which is 2.1% of all, taken as a real one of the same size, the sums over the zone give a mean frequency of 319 cm⁻¹, a zero-point energy of 59.3 meV per atom, and at 298 K an entropy of 24.8 and a heat capacity of 19.8 J/(K·mol of atoms). The lowest gap in the spectrum runs from 609 to 643 cm⁻¹."]}, "run_times": {"this_property": ["Our DFT code, r²SCAN single point (18 atoms, 144 k-points): 16 s on 4 vCPUs (AMD EPYC).", "Our DFT code, r²SCAN single point, 47 runs: from 14 s (18 atoms, 144 k-points) to 45 s (36 atoms, 72 k-points) on 16 vCPUs (AMD EPYC), summing to 25 min.", "Our DFT code, r²SCAN DFPT permittivity and Born charges with their ground state (18 atoms, 75 k-points, further k-points of its own for the field's response): 38 s on 16 vCPUs (AMD EPYC).", "phonopy, phonon spectrum and thermal properties from given force constants (18 atoms): 6 s on 4 vCPUs (AMD EPYC).", "phonopy, phonon density of states from given force constants (18 atoms): 3 s on 4 vCPUs (AMD EPYC).", "phonopy, phonon dispersion from given force constants (18 atoms): 2 s on 4 vCPUs (AMD EPYC).", "Together these used 6.8 vCPU-hours."]}}